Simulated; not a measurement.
{"formula": "Y6Zn23C", "space_group": "Fm-3m", "property": "optical response and colour of a metal", "method": {"name": "r²SCAN", "program": "dft", "known_error": "In our tests on 21 metals, its reflectance near 633 nm missed the measured one by 4 percentage points in the median, but by 19 to 28 in copper, TiN and AuAl₂, and in an earlier test by 38 in VN."}, "notes": ["The spectrum is that of independent particles, without local fields or spin–orbit coupling. The free electrons' damping isn't calculated, but taken as 0.1 eV. The transitions between bands are smeared by 0.1 eV, and their lifetimes, which would smooth peaks and dips, are left out.", "A reflectance is a flat surface's at normal incidence, and the colour is that of its mirror reflection in daylight. They and ε are means over polarisations. The film is free-standing and has that mean ε, and the sunlight is AM1.5G. The sphere is far smaller than the wavelength, and a value for a range is a mean over photon energy. The dip is the lowest clear local minimum from 390 to 750 nm, and its place is only rough.", "The lowest plasmon is taken as the first energy at which ε₁ rises through zero with an ε₂ under 2, or under 5 if that zero is sharp. The strongest peak of energy loss can lie far higher. Over 8 eV ε₁ often grazes zero, so the plasmon can be many eV wide, and another zero could have counted. Its energy hasn't been tested against measurement."], "structure": {"cell": {"a": 12.544}, "sites": [["Y", "24e", 0.3027, 0, 0], ["Zn", "4a", 0, 0, 0], ["Zn", "24d", 0, 0.25, 0.25], ["Zn", "32f", 0.1229, 0.1229, 0.1229], ["Zn", "32f", 0.3266, 0.3266, 0.3266], ["C", "4b", 0.5, 0.5, 0.5]], "relaxed_in": "r²SCAN", "starting_structure": "a guess, made by putting other elements into another crystal's structure, and relaxing or resizing it with learned potentials"}, "values": {"unscreened_plasma_energy_of_free_electrons_eV": 3.65, "lowest_plasmon_eV": 12.97, "interband_onset_eV": null, "reflectance_percent": {"450 nm": 61, "550 nm": 55, "633 nm": 58, "650 nm": 58}, "permittivity_at_633_nm": {"ε1": -1.1, "ε2": 25}, "dip_in_reflectance": {"wavelength_nm": 540, "reflectance_percent": 55}, "interband_ε2": {"0.5 eV": 56, "0.75 eV": 37, "1 eV": 42, "1.25 eV": 39, "1.5 eV": 32, "2 eV": 25, "3 eV": 18, "5 eV": 5.6}, "plasmonic_quality_−ε1/ε2_at_633_nm": 0.04, "colour_CIELAB": {"L*": 80, "a*": 2, "b*": -2, "C*": 3}, "sunlight_absorbed_by_an_opaque_piece_percent": 39, "daylight_through_a_10_nm_film_percent": 19, "absorption_of_a_small_sphere_in_water_um2_per_um3": {"400 to 700 nm": 12, "700 to 1350 nm": 4.1}, "mean_interband_ε2_from_800_to_2500_nm": 39}, "ground_state": {"method": "r²SCAN", "program": "dft", "energy_above_hull_meV_per_atom": 0, "magnetic_order": "none"}, "notes_on_the_results": {"notes": ["The mean ε₁ first rises through zero at 0.83 eV, but with an ε₂ of 36 that is too damped to count as a plasmon. The lowest zero that is sharp, or has little loss, is the plasmon at 12.97 eV.", "The mean ε₂ of the transitions between bands is already over 1 at 0.3 eV, the lowest energy that is looked at, so no onset is given. A clear window, in which it stays under 1 just above the plasmon, is looked for only where the plasmon lies under 5 eV.", "The absorption of a small sphere of it in water has no strong, clear peak between 0.5 and 5 eV, but rises to 85 μm² per μm³ by 5 eV. The sphere's plasmon needs ε₁ near −3.5 and a small ε₂."]}, "run_times": {"this_property": ["r²SCAN single point with independent-particle optics (30 atoms, 5×5×5 k-mesh, 352 bands, k·p interpolation between the k-points): 3.4 min on 4 vCPUs (Intel Xeon)."]}}